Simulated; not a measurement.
{"formula": "MnCu14Au", "space_group": "Amm2", "property": "Mössbauer parameters", "of": {"nucleus": "197Au"}, "method": {"name": "r²SCAN", "program": "dft", "known_error": "Those of linear gold(I) were 11 to 38% too small, and those of square-planar gold(III) up to 1.9 mm/s off, most of all where the measured one is near zero. These runs use the DFT code's usual PAW data, as the ground state did."}, "notes": ["The hyperfine field rests on the calculated magnetic order, leaves out its orbital and dipolar parts, which can be as large, and isn't given as a value. It has hardly been tested at this nucleus, and may be several times off.", "Spin–orbit coupling is left out, which can move the gradients at and beside Au. In our tests it moved some heavy elements' by next to nothing, and Bi's in Bi₂Se₃ by over half.", "The gradients are those of the magnetic state, whose order, uneven filling of the orbitals or slight distortion can give a site a gradient or an asymmetry that the structure's symmetry forbids.", "The line was fitted to shifts from −1.47 to +2.45 mm/s, so one outside that range may be further off.", "The remaining notes are on the crystal's structure and ground state.", "r²SCAN can give a metal moments that are too large, or that the real one lacks, and can choose the wrong order."], "structure": {"cell": {"a": 8.407, "b": 5.19, "c": 8.889}, "sites": [["Mn", "2a", 0, 0, 0], ["Cu", "2b", 0.5, 0, 0.1608], ["Cu", "2b", 0.5, 0, 0.661], ["Cu", "4c", 0.2543, 0, 0.8278], ["Cu", "4c", 0.2555, 0, 0.3256], ["Cu", "4d", 0, 0.2487, 0.7492], ["Cu", "4e", 0.5, 0.2497, 0.9092], ["Cu", "8f", 0.2603, 0.2471, 0.08], ["Au", "2a", 0, 0, 0.4998]], "relaxed_in": "r²SCAN", "starting_structure": "a calculated one from the Alexandria database"}, "values": {"sites": {"Au": {"isomer_shift_mm_per_s": null, "quadrupole_splitting_mm_per_s": -0.33, "Vzz_1e21_V_per_m2": -2.97, "asymmetry": 0.47, "Vzz_axis": "along c", "contact_hyperfine_field_T": null}}}, "ground_state": {"method": "r²SCAN", "program": "dft", "energy_above_hull_meV_per_atom": 51, "magnetic_order": "antiferromagnetic"}, "notes_on_the_results": {"notes": ["The parameters are for atoms at rest. Velocities are for the γ ray of 77.3 keV. The splitting has the sign of eQVzz, for the ground level's tabulated quadrupole moment Q of +547 mb (Stone, IAEA, INDC(NDS)-0833, 2021).", "At Au the isomer shift comes out as +3.58 mm/s.", "At Au, a coarser mesh of k-points changes the quadrupole splitting by 0.05 mm/s.", "At Au the calculation gives a contact hyperfine field of size 1.8 T.", "By Löwdin's projections in the DFT code, Au's d orbitals hold 9.69 electrons, and dxy + dx²−y² − (dxz + dyz)/2 − dz² is −0.01, with z along the axis of Vzz. These counts move charge from anions to cations, so they compare only between sites with like neighbours, and to about 0.03 electron. A positive imbalance makes Vzz more positive, but uneven p orbitals, which aren't counted, often outweigh it.", "The isomer shift is against a source in Pt, from the density at the nucleus by a straight line that is fitted to the measured shifts of 12 sites. It misses those by nearly a fifth of their range, so the shift isn't given as a value."]}, "run_times": {"this_property": ["r²SCAN single point with electric field gradients (32 atoms, 240 k-points, spin-polarised): 4.4 min on 16 vCPUs (Intel Xeon).", "r²SCAN single point with electric field gradients on a coarser k-mesh as a check (32 atoms, 135 k-points, spin-polarised): 6.3 min on 16 vCPUs (Intel Xeon).", "r²SCAN single point (32 atoms, 384 k-points, spin-polarised): 22 min on 16 vCPUs (Intel Xeon).", "Together these used 8.7 vCPU-hours."]}}